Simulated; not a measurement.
{"reaction": "[Mg(H₂O)₆]²⁺ + C₂H₄NO₂⁻ ⇌ [Mg(C₂H₄NO₂)(H₂O)₄]⁺ + 2 H₂O", "what": "Binding of C₂H₄NO₂⁻, to give Mg(II) with 1 × glycinate, at a net charge of +1", "ligand": {"name": "glycinate", "as_a_neutral_molecule": "C₂H₅NO₂", "SMILES_without_its_movable_protons,_and_with_its_donors_numbered": "[NH2:1]CC([O-:2])=[O:3]"}, "about": "An equilibrium in water at 25 °C and infinite dilution, of the sort that decides what wet etches, cleans and polishes dissolve and keep in solution. A complex here has one central atom, and is given in its lowest form found, with whatever number of bound waters that has. Ions and ligands are crossed to fill series, so many of these species would really precipitate, polymerise or react further, or form too slowly to be seen, and none of that is considered.", "series": ["Binding of C₂H₄NO₂⁻, to give M(II) with 1 × glycinate, at a net charge of +1", "Binding of L, with a charge of −1, to give Mg(II) with 1 × L, at a net charge of +1", "Binding of C₂H₄NO₂⁻, to give Mg(II) with n × glycinate, at a net charge of +2 − n"], "method": {"solvent": "There are two models of the water, both inside a continuum. The fuller one gives each solute 12 explicit outer waters, beyond any that are bound to its centre. The other has no outer waters. The continuum has no hydrogen bonds, and hydrates small or highly charged ions too weakly, so without outer waters a reaction that neutralises charge is often too favourable by many powers of ten.", "structures": "The learned potential OrbMol-v2, with a cheap continuum and corrections from DFT, searched the number of bound waters, the donors, the protons' places, the shape and the conformation. The lowest forms were then relaxed in B3LYP-D4 by PySCF, in C-PCM water with SMD's radii, with def2-SVP on H to F, def2-TZVP on heavier atoms (less the main groups' f functions), and diffuse functions on N, chalcogens and halogens. They were ranked by their free energy in ωB97M-V, the main method, less 8 kJ/mol for each bound water, which is our estimate of its gain from outer waters. The lowest was given outer waters, as were any close second and any likely form with one or two more bound waters, which may last only among outer ones. The lowest of those was then taken, by that method and the potential's vibrations, or by DFT's own where those were in doubt. It's used in every method. The model with no outer waters uses the form from which that cluster was begun, which needn't be its own lowest. Except under its clusters, a species is described below as it is with no outer waters.", "outer_waters": "The learned potential searched about 250 arrangements of the outer waters on that form, and B3LYP-D4 relaxed the whole of the likeliest cluster in which the solute keeps its protons and ligands. Its vibrations are from one-sided differences of DFT's forces, less the potential's estimate of their anharmonic error. A solute X has the chemical potential of X(H₂O)₁₂, less that of (H₂O)₁₂ at a twelfth of the liquid's concentration. One minimum so stands for the liquid's many arrangements. Bound waters may come off as it relaxes, which leaves more than 12 outer ones, and those further ones are subtracted at water's own chemical potential. The solute's conformation isn't searched again among the waters, so it may keep an inner hydrogen bond that they would really open. A free ligand, or an ion with only water's ligands, usually has the mean of two or three independent searches. Any CCSD(T) value with outer waters is ωB97M-V's, plus what CCSD(T) changes in the reaction without them, in which each proton is for this counted as H₃O⁺ less H₂O. There is none if a species has another form among the waters.", "free_energies": "All methods share the terms for nuclear motion: a rigid rotor with B3LYP-D4's unscaled harmonic vibrations, from differences of its forces, with Grimme's free-rotor entropy for modes under about 100 cm⁻¹. Small imaginary wavenumbers, which waters' nearly free turns often give, count as real. The terms include the spin's multiplicity and the symmetry number, which for a complex and its clusters is that of its donors on the nearest ideal polyhedron, halved if it's chiral and its ligand isn't. A linear complex has the whole molecule's, if that is larger. Other forms, conformers and orbital degeneracy aren't counted. Solutes are at 1 mol/L, and water is the pure liquid.", "energies": "Final energies are single points by PySCF, in the def2-TZVPD basis with density fitting, in SMD's continuum of water at 25 °C, with SMD18's radii for Br and I and at least 2 Å for each metal. Elements past Kr have def2's scalar-relativistic core potentials, and there is no other relativity, no spin–orbit coupling and no counterpoise correction. The second continuum is C-PCM, with 1.2 times the van der Waals radii (1.32 Å for H, and at least 2.4 Å for metals) and no surface tensions. The values in a vacuum are on the same structures. There most ions with two or more negative charges don't bind their last electrons, which only the basis holds in.", "water": "With outer waters, a water molecule's chemical potential is the step from (H₂O)₁₂ to (H₂O)₁₃, by the means of about 16 searches of each. Without them, it's that of one molecule in the continuum, at 55.34 mol/L.", "properties": "Charges, spins and Wiberg's bond orders are of ωB97M-V's orbitals in SMD, in intrinsic atomic orbitals that are built on the free atoms' Hartree–Fock orbitals. The frontier levels are that calculation's too, where the lowest empty one is often a diffuse state, and the dipole is about the centre of mass.", "tests": "Of 464 species that were searched again with twice the starts, 13 came out over 14 kJ/mol lower with outer waters, which is 2.5 powers of ten in a constant, and 13 as much higher. The largest fall was 25 kJ/mol. Of 925 searches of outer waters on ions that had several, 1 ended over 25 kJ/mol above their middle one, or the lower of two. Such a stray is left out, but wouldn't be noticed in a complex with a ligand, which nearly always has only one. In 189 reactions with no outer waters, ωB97M-V/def2-QZVPPD was 2.9 kJ/mol from the main method on average (4.2% of their free energies' mean size). In 189 reactions with no outer waters, ωB97M-V by Psi4 was 0.9 kJ/mol from the main method on average (1.3% of their free energies' mean size).", "runs": "The runs below include those on rival forms, whose warnings needn't apply to the forms that are used."}, "results": [{"model": "with 12 outer waters", "equation": "[Mg(H₂O)₆]²⁺ + C₂H₄NO₂⁻ ⇌ [Mg(C₂H₄NO₂)(H₂O)₄]⁺ + 2 H₂O", "known_error": "Against 553 binding constants that were measured, or follow from measured constants, ωB97M-V's values with 12 outer waters were 2.5 powers of ten off on average (50% of their mean size), with a mean error of +1.8. The other methods' average misses were: PBE0-D3(BJ) 3.3, r²SCAN-D4 2.9, CCSD(T) 2.5 (on 131). Between like-charged cases that differ only in the ion or the ligand, the 2741 changes were off by 67% of their measured mean size, and 92% of the 1754 of a power of ten or more had the right sign. Within one oxidation state, the 2708 changes were off by 67% of their measured mean size, and 92% of the 1736 of a power of ten or more had the right sign. The check of ωB97M-V, whose marks were 2 powers of ten, 50% and 85%, was missed. For the 172 with a ligand that we class, like this one, as binding by two donors, the mean error was +2.3, with a standard deviation of 1.8. For the 137 with this case's charges, the mean error was +1.3, with a standard deviation of 2.0. For the 8 with this ion, the mean error was +4.2, with a standard deviation of 4.9. For the 20 with this ligand, the mean error was +0.5, with a standard deviation of 1.9.", "scatter": "Independent searches of one solute's outer waters scatter by about 6 kJ/mol, which here is a standard deviation of about 1.3 in the value.", "log₁₀ K of binding": {"ωB97M-V": 5.4, "PBE0-D3(BJ)": 6.2, "r²SCAN-D4": 4.7}, "agreement": "The 3 methods agree in sign, and span 1.5, or 28% of ωB97M-V's value. They share the structures and the model of the water, whose errors aren't in that spread."}, {"model": "with no outer waters", "equation": "[Mg(H₂O)₆]²⁺ + C₂H₄NO₂⁻ ⇌ [Mg(C₂H₄NO₂)(H₂O)₄]⁺ + 2 H₂O", "known_error": "Against 553 binding constants that were measured, or follow from measured constants, ωB97M-V's values with no outer waters were 9.3 powers of ten off on average (185% of their mean size), with a mean error of +9.3. The other methods' average misses were: PBE0-D3(BJ) 10.0, r²SCAN-D4 10.1, LC-ωPBE-D3(BJ) 10.4, CCSD(T) 9.1 (on 188). Between like-charged cases that differ only in the ion or the ligand, the 2741 changes were off by 121% of their measured mean size, and 93% of the 1754 of a power of ten or more had the right sign. Within one oxidation state, the 2708 changes were off by 120% of their measured mean size, and 93% of the 1736 of a power of ten or more had the right sign. The check of ωB97M-V, whose marks were 2 powers of ten, 50% and 85%, was missed. For the 172 with a ligand that we class, like this one, as binding by two donors, the mean error was +9.8, with a standard deviation of 4.6. For the 137 with this case's charges, the mean error was +7.7, with a standard deviation of 4.2. For the 8 with this ion, the mean error was +10.5, with a standard deviation of 6.7. For the 20 with this ligand, the mean error was +7.0, with a standard deviation of 3.0.", "log₁₀ K of binding": {"ωB97M-V": 8.7, "PBE0-D3(BJ)": 9.2, "r²SCAN-D4": 8.3, "LC-ωPBE-D3(BJ)": 9.9}, "agreement": "The 4 methods agree in sign, and span 1.6, or 18% of ωB97M-V's value. They share the structures and the model of the water, whose errors aren't in that spread.", "in_another_continuum": {"ωB97M-V in C-PCM": 12.9}}], "free_energy's_parts_kJ_per_mol": {"ωB97M-V energy in a vacuum": -740.9, "ωB97M-V SMD solvation": 695.7, "B3LYP-D4 nuclear motion, with spin and symmetry": -4.5, "total with no outer waters": -49.7, "ωB97M-V change to the model with outer waters": 19.1, "total with 12 outer waters": -30.6}, "species": [{"species": "[Mg(H₂O)₆]²⁺", "spin": "singlet", "coordination_number": 6, "shape": "octahedral", "bonds_to_the_centre": [{"donor": "H₂O", "B3LYP-D4_lengths_Å": [2.085, 2.085, 2.086, 2.086, 2.086, 2.086], "ωB97M-V_bond_orders": [0.09, 0.09, 0.09, 0.09, 0.09, 0.09]}], "ωB97M-V_charges_e": {"Mg": 1.67, "H₂O, on average": 0.06}, "most_positive_proton": {"on": "O", "ωB97M-V_charge_e": 0.436, "B3LYP-D4_bond_length_Å": 0.97}, "ωB97M-V_levels_eV": {"highest filled": -12.231, "lowest empty": 0.372}, "ωB97M-V_dipole_D": 0.16, "ωB97M-V_SMD_solvation_energy_kJ_per_mol": -878.1, "B3LYP-D4_zero_point_energy_kJ_per_mol": 380.1, "B3LYP-D4_symmetric_stretch_of_the_bonds_to_the_centre_cm⁻¹": 332, "symmetry_number": 24, "searched": {"relaxations by the learned potential": 264, "constitutions ranked by DFT": 9, "forms that DFT began to relax": 6}, "other_forms": [{"form": "[Mg(H₂O)₅]²⁺", "spin": "singlet", "shape": "trigonal bipyramidal", "donors": {"H₂O": 5}, "free_energy_above_it_with_no_outer_waters_kJ_per_mol": {"ωB97M-V": 18.7, "PBE0-D3(BJ)": 16.6, "r²SCAN-D4": 20.1, "LC-ωPBE-D3(BJ)": 15.7}}], "its_clusters_with_outer_waters": [{"hydrogen_bonds_given_to_the_outer_waters": 10, "hydrogen_bonds_taken_from_them": 3, "ωB97M-V_charge_on_them_e": 0.54, "B3LYP-D4_bonds_to_the_centre_Å": {"H₂O": [2.044, 2.091, 2.097, 2.108, 2.116, 2.134]}, "ωB97M-V_chemical_potential_less_that_with_no_outer_waters_kJ_per_mol": -10.9}, {"hydrogen_bonds_given_to_the_outer_waters": 11, "hydrogen_bonds_taken_from_them": 4, "ωB97M-V_charge_on_them_e": 0.52, "B3LYP-D4_bonds_to_the_centre_Å": {"H₂O": [2.077, 2.101, 2.101, 2.102, 2.118, 2.119]}, "ωB97M-V_chemical_potential_less_that_with_no_outer_waters_kJ_per_mol": -5.4}, {"hydrogen_bonds_given_to_the_outer_waters": 11, "hydrogen_bonds_taken_from_them": 4, "ωB97M-V_charge_on_them_e": 0.55, "B3LYP-D4_bonds_to_the_centre_Å": {"H₂O": [2.08, 2.086, 2.103, 2.107, 2.119, 2.124]}, "ωB97M-V_chemical_potential_less_that_with_no_outer_waters_kJ_per_mol": -5.2}]}, {"species": "C₂H₄NO₂⁻", "spin": "singlet", "most_positive_proton": {"on": "N", "ωB97M-V_charge_e": 0.298, "B3LYP-D4_bond_length_Å": 1.021}, "ωB97M-V_most_negative_donor's_charge_e": -0.8, "ωB97M-V_levels_eV": {"highest filled": -9.152, "lowest empty": 1.204}, "ωB97M-V_dipole_D": 8.14, "ωB97M-V_SMD_solvation_energy_kJ_per_mol": -314.9, "B3LYP-D4_zero_point_energy_kJ_per_mol": 174.2, "symmetry_number": 1, "searched": {"relaxations by the learned potential": 132, "constitutions ranked by DFT": 1, "forms that DFT began to relax": 1}, "its_clusters_with_outer_waters": [{"hydrogen_bonds_given_to_the_outer_waters": 0, "hydrogen_bonds_taken_from_them": 6, "ωB97M-V_charge_on_them_e": -0.44, "ωB97M-V_chemical_potential_less_that_with_no_outer_waters_kJ_per_mol": -21.5}, {"hydrogen_bonds_given_to_the_outer_waters": 0, "hydrogen_bonds_taken_from_them": 6, "ωB97M-V_charge_on_them_e": -0.46, "ωB97M-V_chemical_potential_less_that_with_no_outer_waters_kJ_per_mol": -17.7}, {"hydrogen_bonds_given_to_the_outer_waters": 0, "hydrogen_bonds_taken_from_them": 5, "ωB97M-V_charge_on_them_e": -0.42, "ωB97M-V_chemical_potential_less_that_with_no_outer_waters_kJ_per_mol": -10.9}]}, {"species": "[Mg(C₂H₄NO₂)(H₂O)₄]⁺", "spin": "singlet", "coordination_number": 6, "shape": "octahedral", "opposite_each_other": ["H₂O and H₂O", "H₂O and amine N of C₂H₄NO₂", "H₂O and carboxyl O of C₂H₄NO₂"], "bonds_to_the_centre": [{"donor": "carboxyl O of C₂H₄NO₂", "B3LYP-D4_lengths_Å": [2.036], "ωB97M-V_bond_orders": [0.11]}, {"donor": "amine N of C₂H₄NO₂", "B3LYP-D4_lengths_Å": [2.181], "ωB97M-V_bond_orders": [0.1]}, {"donor": "H₂O", "B3LYP-D4_lengths_Å": [2.09, 2.091, 2.107, 2.108], "ωB97M-V_bond_orders": [0.09, 0.09, 0.09, 0.09]}], "ωB97M-V_charges_e": {"Mg": 1.65, "C₂H₄NO₂": -0.87, "H₂O, on average": 0.05}, "most_positive_proton": {"on": "O", "ωB97M-V_charge_e": 0.435, "B3LYP-D4_bond_length_Å": 0.971}, "ωB97M-V_levels_eV": {"highest filled": -9.96, "lowest empty": 0.453}, "ωB97M-V_dipole_D": 21.77, "ωB97M-V_SMD_solvation_energy_kJ_per_mol": -435.7, "B3LYP-D4_zero_point_energy_kJ_per_mol": 438.0, "symmetry_number": 1, "searched": {"relaxations by the learned potential": 352, "constitutions ranked by DFT": 50, "forms that DFT began to relax": 12}, "other_forms": [{"form": "[Mg(C₂H₄NO₂)(H₂O)₅]⁺", "spin": "singlet", "shape": "octahedral", "donors": {"carboxyl O of C₂H₄NO₂": 1, "H₂O": 5}, "free_energy_above_it_with_no_outer_waters_kJ_per_mol": {"ωB97M-V": 20.8, "PBE0-D3(BJ)": 19.4, "r²SCAN-D4": 12.8, "LC-ωPBE-D3(BJ)": 26.2}}, {"form": "[Mg(C₂H₄NO₂)(H₂O)₃]⁺", "spin": "singlet", "shape": "trigonal bipyramidal", "donors": {"amine N of C₂H₄NO₂": 1, "carboxyl O of C₂H₄NO₂": 1, "H₂O": 3}, "free_energy_above_it_with_no_outer_waters_kJ_per_mol": {"ωB97M-V": 13.9, "PBE0-D3(BJ)": 10.9, "r²SCAN-D4": 15.5, "LC-ωPBE-D3(BJ)": 10.6}}], "B3LYP-D4_harmonic_wavenumbers_cm⁻¹": "56 68 80 83 91 117 123 129 137 145 149 154 158 182 234 239 252 276 279 287 298 367 382 394 424 470 485 493 509 520 543 586 717 910 930 1036 1077 1160 1316 1355 1403 1440 1578 1578 1578 1588 1594 1618 3062 3116 3491 3559 3762 3764 3764 3766 3834 3839 3839 3842", "B3LYP-D4_atoms_Å": "Mg 0.000 0.000 0.000; N -1.463 0.802 1.405; C -2.788 0.309 0.993; C -2.831 -0.060 -0.495; O -1.709 -0.210 -1.087; O -3.945 -0.225 -1.032; H -1.434 1.822 1.336; H -1.298 0.586 2.390; H -3.598 1.021 1.210; H -3.014 -0.616 1.547; O 1.257 -0.819 -1.455; O 0.356 1.896 -0.848; O -0.220 -1.938 0.799; O 1.590 0.308 1.323; H 0.543 -2.405 1.175; H 1.562 1.060 1.936; H 1.694 -1.674 -1.315; H -0.072 2.111 -1.692; H 1.260 2.238 -0.919; H -0.697 -2.599 0.273; H 1.897 -0.268 -1.932; H 2.495 0.291 0.975", "forms_compared_with_outer_waters": {"about": "Each is from its own search, and as DFT left it. Their free energies are by ωB97M-V and the learned potential's vibrations, and are unsure by about 10 kJ/mol. ", "forms": [{"form": "[Mg(C₂H₄NO₂)(H₂O)₄]⁺", "spin": "singlet", "shape": "octahedral", "donors": {"amine N of C₂H₄NO₂": 1, "carboxyl O of C₂H₄NO₂": 1, "H₂O": 4}, "free_energy_kJ_per_mol": 0}, {"form": "[Mg(C₂H₄NO₂)(H₂O)₅]⁺", "spin": "singlet", "shape": "octahedral", "donors": {"carboxyl O of C₂H₄NO₂": 1, "H₂O": 5}, "free_energy_kJ_per_mol": 24}]}, "its_clusters_with_outer_waters": [{"hydrogen_bonds_given_to_the_outer_waters": 8, "hydrogen_bonds_taken_from_them": 4, "ωB97M-V_charge_on_them_e": 0.27, "B3LYP-D4_bonds_to_the_centre_Å": {"carboxyl O of C₂H₄NO₂": [2.07], "amine N of C₂H₄NO₂": [2.197], "H₂O": [2.07, 2.09, 2.114, 2.133]}, "ωB97M-V_chemical_potential_less_that_with_no_outer_waters_kJ_per_mol": -22.9}], "the_first_cluster's_B3LYP-D4_atoms_Å": "Mg 0.000 0.000 0.000; N -1.404 0.474 1.621; C -2.696 0.835 1.023; C -2.875 0.237 -0.372; O -1.827 -0.205 -0.952; O -4.018 0.246 -0.878; H -1.082 1.221 2.238; H -1.512 -0.349 2.216; H -2.744 1.928 0.891; H -3.557 0.548 1.646; O 1.098 -0.398 -1.709; O 0.050 2.043 -0.540; O -0.049 -2.084 0.451; O 1.661 0.218 1.250; H 0.812 -2.544 0.306; H 1.489 0.066 2.217; H 1.082 -1.297 -2.107; H -0.169 2.218 -1.490; H 0.920 2.462 -0.380; H -0.681 -2.587 -0.119; H 2.015 -0.049 -1.787; H 2.449 -0.345 1.015; O -3.904 -3.415 -2.416; H -4.015 -4.033 -3.155; H -4.071 -2.514 -2.803; O 3.797 -1.198 0.411; H 3.349 -2.012 0.087; H 3.914 -0.635 -0.383; O 1.029 -0.271 3.830; H 0.467 -1.075 3.688; H 1.770 -0.570 4.378; O -0.599 -2.358 3.135; H -0.379 -3.246 3.455; H -0.410 -2.371 2.165; O -1.456 -3.643 -1.314; H -1.420 -4.566 -1.020; H -2.355 -3.532 -1.727; O -0.625 2.425 -3.167; H -0.918 1.525 -3.450; H 0.154 2.619 -3.711; O -1.579 -0.135 -3.632; H -1.664 -0.248 -2.648; H -0.904 -0.776 -3.902; O 0.836 -2.972 -2.633; H 0.905 -3.281 -3.548; H -0.049 -3.261 -2.298; O 3.617 0.709 -1.634; H 3.437 1.501 -1.075; H 4.144 1.016 -2.387; O -4.291 -0.891 -3.330; H -3.418 -0.680 -3.721; H -4.236 -0.451 -2.441; O 2.266 -3.367 -0.342; H 2.457 -4.287 -0.106; H 1.906 -3.384 -1.260; O 2.693 2.532 0.205; H 3.148 3.190 0.752; H 2.427 1.798 0.808"}], "run_times": ["a search by a learned potential (OrbMol-v2, with a cheap continuum), with single points by B3LYP-D4 in C-PCM water in PySCF, 4 runs (3 to 25 atoms): 18 to 461 s each on 8 vCPUs (AMD EPYC).", "relaxation of the likeliest forms by B3LYP-D4 in C-PCM water, in PySCF, 4 runs (16 to 25 atoms): 117 to 647 s each on 8 vCPUs (AMD EPYC).", "a search by a learned potential (OrbMol-v2, with a cheap continuum), with single points and forces by B3LYP-D4 in C-PCM water in PySCF, 2 runs (22 to 25 atoms): 144 to 623 s each on 8 vCPUs (AMD EPYC, Intel Xeon).", "relaxation of the likeliest forms by B3LYP-D4 in C-PCM water, in PySCF, 2 runs (3 to 9 atoms): 17 to 30 s each on 4 vCPUs (AMD EPYC).", "vibrations by B3LYP-D4 in C-PCM water, in PySCF, 2 runs (3 to 9 atoms): 5 to 64 s each on 4 vCPUs (AMD EPYC, Intel Xeon).", "def2-TZVPD single points in PySCF, in four functionals in SMD water, and in ωB97M-V also in C-PCM and a vacuum, 11 runs (3 to 25 atoms): 11 to 1,060 s each on 4 vCPUs (AMD EPYC).", "vibrations by B3LYP-D4 in C-PCM water, in PySCF, 5 runs (16 to 25 atoms): 158 to 742 s each on 16 vCPUs (AMD EPYC, Intel Xeon).", "a search of outer waters by a learned potential (OrbMol-v2, with a cheap continuum), 8 runs (45 to 61 atoms): 724 to 1,466 s each on 32 vCPUs (AMD EPYC, Intel Xeon).", "relaxation with outer waters by B3LYP-D4 in C-PCM water, in PySCF, 8 runs (45 to 61 atoms): 471 to 1,040 s each on 16 vCPUs (AMD EPYC, Intel Xeon).", "vibrations with outer waters by B3LYP-D4 in C-PCM water, in PySCF, 12 runs (45 to 58 atoms): 1,414 to 2,257 s each on 32 vCPUs (AMD EPYC, Intel Xeon).", "def2-TZVPD single points in PySCF, in three functionals in SMD water, 6 runs (45 to 55 atoms): 602 to 1,024 s each on 16 vCPUs (AMD EPYC, Intel Xeon).", "def2-TZVPD single points in PySCF, in three functionals in SMD water, 2 runs (58 to 61 atoms): 788 to 947 s each on 32 vCPUs (AMD EPYC)."]}